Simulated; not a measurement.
{"formula": "Ca6Zn5Ga", "space_group": "Cmmm", "property": "orbital make-up of the electronic states", "method": {"name": "r²SCAN, with Löwdin's projections of the states", "program": "our DFT code", "known_error": "In our tests on 61 crystals, our DFT code and VASP agreed within 0.05 eV on a centre and 1 point on a share nine times in ten, but another choice of orbitals often changes a share by 10 to 60% of itself, and typically moves a centre by 0.1 eV, or by 0.3 for an early metal's d and 0.7 for a metal's p."}, "notes": ["Our DFT code projects the states on free atoms' orbitals, made orthogonal by Löwdin's method, and our own script averages over energy, so counts and shares are approximate.", "A shell's centre is the mean energy of the middle 80% of its filled states, over all its element's atoms, and its marks are the means around their 10% and 90% points. Its count includes its share of the bonds, so a formally empty shell has one too.", "In our tests against measurement (in arXiv:1505.05245 and arXiv:2007.11150), r²SCAN put the d states of Zn and Cd 1.6 to 3.2 eV too high.", "Energies are from the Fermi level, and states are counted down to −17 eV. A shell may have gaps between its marks, so its centre is a mean and needn't be a level. Weight in a distant band can pull a mark far out, and the centre too.", "Densities of states are of both spins, and are converged to about 5%, except beside narrow peaks and in dips. Those at the Fermi level are averaged over about 0.1 eV, so beside a steep edge they take in its tail.", "The empty d shell of Ca is projected on for the shares, and not for the counts.", "The d shell of Ca is wide enough to take in part of the neighbours' states, so its weight at the Fermi level can be too high."], "caution": "Some of these results are doubtful; see the notes after them.", "values": {"filled_shells": {"Zn 3d": {"electrons_per_atom": 10.0, "centre_eV": -7.19, "lower_mark_eV": -7.3, "upper_mark_eV": -7.1}, "Ga 4s": {"electrons_per_atom": 1.7, "centre_eV": -5.7, "lower_mark_eV": -6.9, "upper_mark_eV": -3.2}, "Ga 4p": {"electrons_per_atom": 3.5, "centre_eV": -1.21, "lower_mark_eV": -3.5, "upper_mark_eV": -0.3}}, "states_at_the_fermi_level_per_eV_per_atom": 0.6, "mean_states_per_eV_per_atom_in_ranges_from_the_fermi_level": {"−1.5 to 0 eV": 0.59, "−0.3 to 0 eV": 0.57, "0 to 0.3 eV": 0.51, "0 to 1.5 eV": 0.47}, "shares_at_the_fermi_level_percent": {"Ca 3d": 48, "Ga 4p": 11, "the rest": 40}, "states_at_the_fermi_level_per_eV_per_atom_of_its_element": {"Ca 3d": 0.58, "Zn 3d": 0.006, "Ga 4s": 0.034, "Ga 4p": 0.8}}, "structure": {"cell": {"a": 5.146, "b": 15.47, "c": 7.348}, "sites": [["Ca", "4k", 0, 0, 0.2498], ["Ca", "8n", 0, 0.3337, 0.2497], ["Zn", "2b", 0.5, 0, 0], ["Zn", "4i", 0, 0.1673, 0], ["Zn", "4j", 0, 0.1653, 0.5], ["Ga", "2c", 0.5, 0, 0.5]], "relaxed_in": "r²SCAN", "starting_structure": "a calculated one from the Alexandria database"}, "ground_state": {"method": "r²SCAN", "program": "our DFT code", "energy_above_hull_meV_per_atom": 32, "magnetic_order": "none"}, "notes_on_the_results": {"notes": ["Within 1.5 eV of the Fermi level the density of states, per eV and atom and averaged over about 0.1 eV, is highest (0.87) at −0.65 eV. It stays above half of that from −1.08 to +1.08 eV. Within 1.5 eV of the Fermi level it is lowest (0.30) at the lower end of that range.", "The rest of the states lies in shells that aren't named, such as most elements' outer s, or in no orbital, as between the atoms. At the Fermi level it is so large that the named shells are a poor description. Most metals' empty p shells aren't projected on, so their neighbours' counts and shares take in part of that weight."]}, "run_times": {"this_property": ["Our DFT code, r²SCAN single point with density of states, 2 runs (12 atoms, 245 k-points, 1,764-point k-mesh for the density of states): 39 to 44 s each on 16 vCPUs (AMD EPYC).", "Of these, the runs added for the analysis of the shells (methods run: r²SCAN) used 12 vCPU-minutes.", "Of these, the runs added for the analysis of the Fermi level (methods run: r²SCAN) used 10 vCPU-minutes.", "A calculation may also rest on runs that weren't added for it."]}}